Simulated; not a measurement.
{"formula": "Ca2Co2P2N", "space_group": "C2/m", "property": "relaxed structure and formation energy", "method": {"name": "r²SCAN", "program": "dft", "known_error": "On magnetic metals in our tests, it missed measured formation enthalpies by 0.08 eV per atom and volumes by 2% on average. Its competing phases and elements may have used any of our builds. Put on one zero, their energies agreed within 0.13 meV per atom in nine of ten, but about one magnetic run in fifty ended in another state."}, "notes": ["A learned potential took the relaxation's first steps, and DFT finished it. No distortion of lower symmetry was looked for, except any that an order of spins or orbitals brings, so the crystal may be unstable against one.", "The hull is built from a list of measured and predicted phases of these elements, in the same method. Most of those were relaxed by a learned potential and then loosely by DFT, which in a few left the potential's cell as it was.", "In our tests the cohesive energies of 22 transition metals missed by 0.4 eV per atom on average, and a compound carries its elements' errors in proportion.", "The states at the Fermi level are averaged over about 0.1 eV.", "Our list of phases has no other structure of this formula, so none was compared.", "r²SCAN can give a metal moments that are too large, or that the real one lacks, and can choose the wrong order.", "r²SCAN puts the magnetic metals Cr, Fe and Co too low in energy beside many of their compounds, so this crystal's energy above the hull may be too high."], "structure": {"cell": {"a": 10.735, "b": 3.685, "c": 6.58, "beta": 124.45}, "sites": [["Ca", "4i", 0.4431, 0, 0.702], ["Co", "4i", 0.1884, 0, 0.0727], ["P", "4i", 0.186, 0, 0.7353], ["N", "2a", 0, 0, 0]], "relaxed_in": "r²SCAN", "before_relaxation": {"source": "a calculated one from the Alexandria database", "space_group": "C2/m", "cell": {"a": 10.789, "b": 3.708, "c": 6.626, "beta": 124.87}, "sites": [["Ca", "4i", 0.4414, 0, 0.7008], ["Co", "4i", 0.1885, 0, 0.0723], ["P", "4i", 0.1839, 0, 0.732], ["N", "2a", 0, 0, 0]]}}, "values": {"formation_energy_eV_per_atom": -0.866, "energy_above_hull_meV_per_atom": 163, "cohesive_energy_eV_per_atom": 4.46, "band_gap_eV": 0.0, "states_at_fermi_level_per_eV_per_atom": 0.46, "unenhanced_sommerfeld_coefficient_mJ_per_K2_per_mol_of_atoms": 1.09, "density_g_per_cm3": 4.24, "volume_Å3_per_atom": 15.33, "magnetic_order": "ferromagnetic", "kind_of_order_is_decided_in_this_method": true, "net_moment_μB_per_formula_unit": 1.66, "dimensions_of_bonding": 3, "is_polar": false, "nearest_neighbours_Å": {"Co–N": 1.8, "Co–P": 2.21, "Ca–N": 2.5}, "neighbours": {"Ca": "2 N at 2.50 Å (95° apart), 5 P (1 at 2.89, 2 at 3.01 and 2 at 3.10 Å) and 2 Co at 3.00 Å [1 more P at 3.59 Å]", "Co": "1 N at 1.80 Å, 3 P at 2.21 Å and 2 Co at 2.74 Å [CoNP₃ tetrahedron, angles 103 to 113°]", "P": "3 Co at 2.21 Å and 5 Ca (1 at 2.89, 2 at 3.01 and 2 at 3.10 Å)", "N": "2 Co at 1.80 Å (180° apart) and 4 Ca at 2.50 Å"}, "shortest_distances_of_other_pairs_Å": {"Ca–Ca": 3.38}, "lowest_mixture_of_other_formulas": [{"formula": "CaCoPN", "space_group": "P4/nmm", "share_of_atoms": 0.571, "formation_energy_eV_per_atom": -1.116, "structure_is_by_analogy": true}, {"formula": "Ca3P2", "space_group": "C2/m", "share_of_atoms": 0.179, "formation_energy_eV_per_atom": -1.334, "structure_is_from": "OQMD"}, {"formula": "CaCo2P2", "space_group": "I4/mmm", "share_of_atoms": 0.179, "formation_energy_eV_per_atom": -0.858, "structure_is_from": "the Materials Project"}, {"formula": "Co", "share_of_atoms": 0.071}], "energy_above_that_mixture_meV_per_atom": 163}, "notes_on_the_results": {"notes": ["Through its 5 P and 2 N, Ca shares faces with 3 Ca, edges with 5 Ca and 6 Co, and corners with 6 Ca and 7 Co. Through its 3 P and 1 N, Co shares edges with 6 Ca and 2 Co, and corners with 7 Ca and 3 Co (Co–N/P–Co 113 to 180°).", "The formation energy is relative to fcc Ca, ferromagnetic fcc Co (lower in r²SCAN than its usual form), black P (measured enthalpies usually start from red P or else from white P, which lies higher) and N₂ molecules."]}, "run_times": {"relaxation_and_ground_state": ["The learned potential PET-OMat, first guess at the structure, which DFT may not use (7 atoms): 9 s on 4 vCPUs (Intel Xeon).", "r²SCAN single point, 2 runs (7 atoms): 9 s (432 k-points, light settings) and 16 s (108 k-points, spin-polarised) on 4 vCPUs (Intel Xeon).", "r²SCAN single point, 21 runs (spin-polarised): from 4 s (7 atoms, 432 k-points, light settings) to 95 s (28 atoms, 140 k-points, light settings) on 16 vCPUs, summing to 7.4 min.", "r²SCAN relaxation, 3 runs (spin-polarised, 6 steps): from 16 s (14 atoms, 168 k-points) to 27 s (7 atoms, 360 k-points) on 16 vCPUs, summing to 63 s.", "r²SCAN single point (7 atoms, 432 k-points, spin-polarised, light settings): 27 s on 16 vCPUs (Intel Xeon).", "r²SCAN single point with band energies (7 atoms, 960 k-points, bands at 543 k-points, spin-polarised): 13 s on 16 vCPUs (AMD EPYC).", "Together these used 2.5 vCPU-hours."]}}